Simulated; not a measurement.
{"formula": "Ta2WSe6", "space_group": "C2/m", "property": "orbital make-up of the electronic states", "method": {"name": "r²SCAN+rVV10, with Löwdin's projections of the states", "program": "our DFT code", "known_error": "In our tests on 61 crystals, our DFT code and VASP agreed within 0.05 eV on a centre and 1 point on a share nine times in ten, but another choice of orbitals often changes a share by 10 to 60% of itself, and typically moves a centre by 0.1 eV, or by 0.3 for an early metal's d and 0.7 for a metal's p."}, "notes": ["Our DFT code projects the states on free atoms' orbitals, made orthogonal by Löwdin's method, and our own script averages over energy, so counts and shares are approximate.", "A shell's centre is the mean energy of the middle 80% of its filled states, over all its element's atoms, and its marks are the means around their 10% and 90% points. Its count includes its share of the bonds, so a formally empty shell has one too.", "Energies are from the Fermi level, and states are counted down to −17 eV. A shell may have gaps between its marks, so its centre is a mean and needn't be a level. Weight in a distant band can pull a mark far out, and the centre too.", "Densities of states are of both spins, and are converged to about 5%, except beside narrow peaks and in dips. Those at the Fermi level are averaged over about 0.1 eV, so beside a steep edge they take in its tail.", "The rest of the states lies in shells that aren't named, such as most elements' outer s, or in no orbital, as between the atoms. Most metals' empty p shells aren't projected on, so their neighbours' counts and shares take in part of that weight.", "These states are calculated without spin–orbit coupling, which would split Se 4p, Ta 5d and W 5d."], "structure": {"cell": {"a": 16.442, "b": 3.444, "c": 7.513, "beta": 111.42}, "sites": [["Ta", "4i", 0.3527, 0, 0.7094], ["W", "2a", 0, 0, 0], ["Se", "4i", 0.1679, 0, 0.0628], ["Se", "4i", 0.1738, 0, 0.5669], ["Se", "4i", 0.4907, 0, 0.2499]], "relaxed_in": "r²SCAN+rVV10", "starting_structure": "a calculated one from the Alexandria database"}, "values": {"filled_shells": {"Ta 5d": {"electrons_per_atom": 3.8, "centre_eV": null, "lower_mark_eV": null, "upper_mark_eV": -0.8}, "W 5d": {"electrons_per_atom": 5.0, "centre_eV": -2.89, "lower_mark_eV": null, "upper_mark_eV": -0.5}, "Se 4p": {"electrons_per_atom": 4.3, "centre_eV": -3.42, "lower_mark_eV": -5.6, "upper_mark_eV": -1.2}}, "states_at_the_fermi_level_per_eV_per_atom": 0.28, "mean_states_per_eV_per_atom_in_ranges_from_the_fermi_level": {"−1.5 to 0 eV": 0.51, "−0.3 to 0 eV": 0.31, "0 to 0.3 eV": 0.3, "0 to 1.5 eV": 0.31}, "shares_at_the_fermi_level_percent": {"Se 4p": 41, "Ta 5d": 30, "W 5d": 25, "the rest": 3}, "states_at_the_fermi_level_per_eV_per_atom_of_its_element": {"Ta 5d": 0.39, "W 5d": 0.63, "Se 4p": 0.17}}, "ground_state": {"method": "r²SCAN+rVV10", "program": "our DFT code", "energy_above_hull_meV_per_atom": 61, "magnetic_order": "none"}, "notes_on_the_results": {"notes": ["Part of Ta 5d lies far down, among the s bands, which pull its lower mark down to −9.3 eV, and can pull its centre too, which comes out at −3.38 eV, so neither is given as a value.", "Part of W 5d lies far down, among the s bands, which pull its lower mark down to −7.4 eV, so that isn't given as a value.", "Within 1.5 eV of the Fermi level the density of states, per eV and atom and averaged over about 0.1 eV, is highest (0.83) at −1.00 eV. Within 1.5 eV of the Fermi level it is lowest (0.16) at +0.70 eV."]}, "run_times": {"this_property": ["Our DFT code, r²SCAN+rVV10 single point with density of states (9 atoms, 605 k-points, 4,000-point k-mesh for the density of states): 94 s on 16 vCPUs (AMD EPYC)."]}}